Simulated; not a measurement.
{"formula": "V2O3", "space_group": "Pbca", "property": "relaxed structure and formation energy", "method": {"name": "r²SCAN+U (U = 1 eV on V)", "program": "dft", "known_error": "On oxides and halides with a U in our tests, it missed measured formation enthalpies by 0.03 eV per atom and volumes by 1% on average. Its competing phases and elements may have used any of our builds. Put on one zero, their energies agreed within 0.13 meV per atom in nine of ten, but about one magnetic run in fifty ended in another state."}, "notes": ["A learned potential took the relaxation's first steps, and DFT finished it. No distortion of lower symmetry was looked for, except any that an order of spins or orbitals brings, so the crystal may be unstable against one.", "The hull is built from a list of measured and predicted phases of these elements, in the same method. Most of those were relaxed by a learned potential and then loosely by DFT, which in a few left the potential's cell as it was.", "The energies of the metals with a U, and of O₂, F₂ and Cl₂, each have a shift that is fitted to measured formation enthalpies.", "A label such as V1 counts that element's sites, in the structure's order.", "The formation energy is relative to V's fitted energy and O₂'s fitted energy.", "In our tests on oxides, the gap in r²SCAN with a U missed measured ones by 0.5 eV on average, and was about as often too wide as too narrow.", "r²SCAN+U can choose the wrong magnetic order, or give one to a crystal that really has none."], "caution": "Some of these results are doubtful; see the notes after them.", "structure": {"cell": {"a": 5.038, "b": 5.368, "c": 14.787}, "sites": [["V", "8c", -0.0026, 0.1758, 0.073], ["V", "8c", -0.0015, 0.2436, 0.3218], ["O", "8c", 0.1407, 0.1137, 0.2018], ["O", "8c", 0.1555, 0.6725, 0.5489], ["O", "8c", 0.2009, 0.5307, 0.8748]], "relaxed_in": "r²SCAN+U (U = 1 eV on V)", "before_relaxation": {"source": "a calculated one from the Materials Project", "space_group": "Pbca", "cell": {"a": 5.135, "b": 5.47, "c": 15.068}, "sites": [["V", "8c", 0.0006, 0.1839, 0.0734], ["V", "8c", 0.0028, 0.2492, 0.3208], ["O", "8c", 0.142, 0.116, 0.2025], ["O", "8c", 0.1501, 0.6637, 0.5509], ["O", "8c", 0.1992, 0.5331, 0.8754]]}}, "values": {"formation_energy_eV_per_atom": -2.492, "energy_above_hull_meV_per_atom": 25, "band_gap_eV": 0.87, "gap_is_direct": false, "least_direct_gap_eV": 0.9, "density_g_per_cm3": 4.98, "volume_Å3_per_atom": 10.0, "magnetic_order": "antiferromagnetic", "kind_of_order_is_decided_in_this_method": true, "net_moment_μB_per_formula_unit": 0.0, "dimensions_of_bonding": 3, "is_polar": false, "nearest_neighbours_Å": {"V–O": 1.95}, "neighbours": {"V1": "6 O at 1.96 to 2.06 Å [VO₆ octahedron, angles 79 to 101°]", "V2": "6 O at 1.95 to 2.14 Å [VO₆ octahedron, angles 76 to 107°]", "O1": "4 V at 1.96 to 2.14 Å", "O2": "4 V (2 at 1.96, 1 at 2.06 and 1 at 2.11 Å)", "O3": "4 V at 1.95 to 2.09 Å"}, "shortest_distances_of_other_pairs_Å": {"V–V": 2.79}, "lowest_mixture_of_other_formulas": [{"formula": "V3O5", "space_group": "P-1", "share_of_atoms": 0.533, "formation_energy_eV_per_atom": -2.519, "structure_is_from": "the Materials Project"}, {"formula": "V3O4", "space_group": "I4_1md", "share_of_atoms": 0.467, "formation_energy_eV_per_atom": -2.413, "structure_is_by_analogy": true}], "energy_above_that_mixture_meV_per_atom": -22}, "measured": ["Measured on V2O3 (C2/c): band gap 0.6 eV (at an unstated temperature).", "Measured on V2O3 (monoclinic, antiferromagnetic insulator, C2/c): band gap 0.75 eV (single crystal, optical conductivity).", "Measured on V2O3 (R-3c): density 4.84 g/cm³ (specific gravity).", "Measured on V2O3 (rhombohedral, R-3c): density 4.843 g/cm³ (298 K).", "Measured on V2O3 (R-3c): density 4.87 g/cm³ (293 K).", "Measured on V2O3 (R-3c): formation enthalpy -1210 kJ/mol (298 K).", "Measured on V2O3 (hexagonal, R-3c): formation enthalpy -1218.8 kJ/mol (298 K).", "Measured on V2O3 (monoclinic, C2/c): optical gap 0.66 eV (low-temperature insulating phase).", "Measured on V2O3 (R-3c): volume 9.91 Å³/atom (diffraction).", "Measured on V2O3 (R-3c): volume 9.88 Å³/atom (diffraction)."], "notes_on_the_results": {"notes": ["Through its 6 O, V1 shares a face with 1 V, edges with 3 V, and corners with 9 V (V–O–V 119 to 134°). Through its 6 O, V2 shares a face with 1 V, edges with 2 V, and corners with 11 V (V–O–V 110 to 133°).", "The crystal lies 25 meV per atom above another structure of this formula, a measured one (COD 1532125) in space group C2/c. That structure has a formation energy of −2.517 eV per atom and 10.1 Å³ per atom, and is listed with 10 atoms in its primitive cell. On its own mesh of k-points, that structure's gap is 0.8 eV in r²SCAN+U (a full calculation may find another magnetic order, and a gap that differs by about 1 eV).", "Occupations of the d shells' natural orbitals, out of 1 for each spin, with U = 1 eV on V: V1, majority 0.96, 0.95, 0.28, 0.24, 0.16 and minority 0.23, 0.20, 0.11, 0.08, 0.07; V2, majority 0.97, 0.96, 0.28, 0.24, 0.20 and minority 0.21, 0.19, 0.10, 0.07, 0.06.", "The electrons with a U may settle in several states, and this is the lowest that a search found in this cell.", "The band gap is indirect, from a point near k = (0.27, 0.01, 0.5) to the zone-boundary point k = (0.5, 0, 0). The least direct gap lies at a point near k = (0.34, 0, 0.47). Here k is in the reciprocal axes of the conventional cell."]}, "run_times": {"relaxation_and_ground_state": ["The learned potential PET-OMat, first guess at the structure, which DFT may not use (40 atoms): 8 s on 4 vCPUs (Intel Xeon).", "r²SCAN+U single point, 88 runs (spin-polarised): from 17 s (40 atoms, 36 k-points) to 74 s (40 atoms, 100 k-points) on 16 vCPUs, summing to 63 min.", "r²SCAN+U single point, 3 runs (40 atoms, light settings): from 25 s (50 k-points) to 32 s (12 k-points, spin-polarised) on 4 vCPUs (AMD EPYC), summing to 82 s.", "r²SCAN+U search for the lowest filling of the orbitals, 2 runs (40 atoms, 9 k-points, spin-polarised, light settings): 87 s to 14 min each on 4 vCPUs (AMD EPYC).", "r²SCAN+U relaxation, 7 runs (40 atoms, spin-polarised): from 71 s (50 k-points, 8 steps) to 2.2 min (50 k-points, 7 steps) on 16 vCPUs (AMD EPYC), summing to 12 min.", "r²SCAN+U single point with band energies, 3 runs (40 atoms, 100 k-points, spin-polarised): from 37 s (bands at 10 k-points) to 82 s (bands at 86 k-points) on 16 vCPUs (AMD EPYC), summing to 2.9 min.", "Together these used 22 vCPU-hours."]}}